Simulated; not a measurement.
{"formula": "Y8P3Te3Se", "space_group": "R-3m", "property": "optical response and colour of a metal", "method": {"name": "r²SCAN+rVV10", "program": "dft", "known_error": "In our tests on 21 metals, its reflectance near 633 nm missed the measured one by 4 percentage points in the median, but by 19 to 28 in copper, TiN and AuAl₂, and in an earlier test by 38 in VN."}, "notes": ["The spectrum is that of independent particles, without local fields or spin–orbit coupling. The free electrons' damping isn't calculated, but taken as 0.1 eV. The transitions between bands are smeared by 0.1 eV, and their lifetimes, which would smooth peaks and dips, are left out.", "A reflectance is a flat surface's at normal incidence, and the colour is that of its mirror reflection in daylight. They and ε are means over polarisations. The film is free-standing and has that mean ε, and the sunlight is AM1.5G. The sphere is far smaller than the wavelength, and a value for a range is a mean over photon energy. The dip is the lowest clear local minimum from 390 to 750 nm, and its place is only rough.", "The lowest plasmon is taken as the first energy at which ε₁ rises through zero with an ε₂ under 2, or under 5 if that zero is sharp. The strongest peak of energy loss can lie far higher. Over 8 eV ε₁ often grazes zero, so the plasmon can be many eV wide, and another zero could have counted. Its energy hasn't been tested against measurement."], "values": {"unscreened_plasma_energy_of_free_electrons_eV": 2.3, "least_unscreened_plasma_energy_over_polarisations_eV": 1.55, "polarisation_of_plasmon_and_onset": "across c", "lowest_plasmon_eV": 16.09, "interband_onset_eV": null, "reflectance_percent": {"450 nm": 28, "550 nm": 25, "633 nm": 28, "650 nm": 29}, "permittivity_at_633_nm": {"ε1": 2.9, "ε2": 6.3}, "dip_in_reflectance": {"wavelength_nm": 560, "reflectance_percent": 25}, "interband_ε2": {"0.5 eV": 59, "0.75 eV": 19, "1 eV": 13, "1.25 eV": 8.4, "1.5 eV": 7.2, "2 eV": 6.3, "3 eV": 6.0, "5 eV": 8.5}, "colour_CIELAB": {"L*": 58, "a*": 3, "b*": -2, "C*": 4}, "sunlight_absorbed_by_an_opaque_piece_percent": 58, "daylight_through_a_10_nm_film_percent": 55, "width_of_hyperbolic_range_eV": 0.0, "absorption_of_a_small_sphere_in_water_um2_per_um3": {"400 to 700 nm": 17, "700 to 1350 nm": 14}, "mean_interband_ε2_from_800_to_2500_nm": 17}, "structure": {"cell": {"a": 8.172, "c": 20.689}, "sites": [["Y", "6c", 0, 0, 0.2363], ["Y", "18h", 0.1585, 0.8415, 0.0925], ["P", "9d", 0.5, 0, 0.5], ["Te", "9e", 0.5, 0, 0], ["Se", "3b", 0, 0, 0.5]], "relaxed_in": "r²SCAN+rVV10", "starting_structure": "a calculated one from the Alexandria database"}, "ground_state": {"method": "r²SCAN+rVV10", "program": "dft", "energy_above_hull_meV_per_atom": 53, "magnetic_order": "none"}, "notes_on_the_results": {"notes": ["The free electrons' plasma energy is 2.30 eV (2.6 across c and 1.6 along c). The plasmon is given for light polarised across c, where the crystal conducts best. That polarisation's ε₁ first rises through zero at 1.84 eV, but with an ε₂ of 4.6 that is too damped to count as a plasmon. With such a loss a zero counts only if its width is under a fifth of its energy, and this one's width is 1.02 eV. The lowest zero that is sharp, or has little loss, is the plasmon at 16.09 eV.", "Up to 8 eV, the mean ε₂ of the transitions between bands has a local peak of 8.5 at 5.0 eV. For light polarised across c, the ε₂ of the transitions between bands is already over 1 at 0.3 eV, the lowest energy that is looked at, so no onset is given. A clear window, in which it stays under 1 just above the plasmon, is looked for only where the plasmon lies under 5 eV.", "At 633 nm, by axis, ε is 1.2 + 4.1i across c and 6.3 + 11i along c. Depending on the polarisation, it reflects 23% across c and 37% along c, a contrast of 14 points.", "Between 0.5 and 5 eV, a small sphere of it in water absorbs with its most prominent peak at 1.76 eV, where its cross-section for each volume is 22 μm² per μm³ and ε is −0.64 + 5.0i for the polarisation that absorbs most. By 5 eV that cross-section has risen further, to 40. The sphere's plasmon needs ε₁ near −3.5 and a small ε₂.", "From 0.76 eV to 1.83 eV, ε₁ is negative for one polarisation and positive for another, and that is the widest of several such stretches. But to count as hyperbolic it has to be larger in size than ε₂ in both, and no such range is 0.05 eV wide. Within that stretch it comes nearest at 1.36 eV, where ε is −6.0 + 6.8i across c and 7.6 + 8.6i along c."]}, "run_times": {"this_property": ["r²SCAN+rVV10 single point with independent-particle optics (15 atoms, 196 k-points, 234 bands, k·p interpolation between the k-points): 57 s on 16 vCPUs (AMD EPYC)."]}}